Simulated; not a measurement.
{"formula": "Cu2CdSiS4", "space_group": "Pmn2_1", "property": "relaxed structure and ground state", "method": {"name": "OFR2", "program": "VASP 6.6.1", "in_general": "The crystal is relaxed with density functional theory in VASP, a plane-wave PAW code, using OFR2, a meta-GGA functional that takes the density's Laplacian in place of the orbitals' kinetic energy, with spin. DFT starts from a learned potential's guess (PET-MAD or PET-OMat) where that lies near the starting structure, and from the starting structure too where the guess goes far. A few collinear magnetic orders are tried wherever a moment survives, and the relaxation keeps the starting symmetry unless such an order lowers it. All this is at 0 K, for perfectly ordered crystals, without zero-point energy, spin–orbit coupling, a Hubbard U or long-range dispersion forces. VASP gives the energies, forces and stresses, and our own optimiser moves the atoms and the cell, with the stress corrected for the finite cutoff. In our tests 14 of 17 magnets with up to four atoms gave a result, for 4 to 38 core-hours each, and most larger ones hadn't after three hours on 16 CPUs. Its stress missed its energy's slope by enough to move the volumes of elemental H, Mn and Fe by 4 to 5%, and its forces on Zr were noisy by up to 0.08 eV/Å. Two elements that it doesn't take here converged in it to energies that seem too low by over 0.1 eV per atom, and a compound could do the same.", "caveats": ["In our tests this functional took one or more elements, which it isn't run on, to energies that seem too low by over 0.1 eV per atom. A compound could do the same."]}, "values": {"volume_Å3_per_atom": 18.84, "density_g_per_cm3": 4.36, "formation_energy_eV_per_atom": -0.563, "band_gap_eV": 1.18, "least_direct_gap_eV": 1.18, "magnetic_order": "none"}, "structure": {"cell": {"a": 7.577, "b": 6.405, "c": 6.213}, "sites": [["Cu", "4b", 0.2483, 0.1755, 0], ["Cd", "2a", 0, 0.3481, 0.4966], ["Si", "2a", 0, 0.6803, 0.9927], ["S", "2a", 0, 0.356, 0.903], ["S", "2a", 0, 0.7099, 0.3374], ["S", "4b", 0.2253, 0.8414, 0.8644]], "relaxed_in": "OFR2", "starting_structure": "a calculated one from the Materials Project", "before_relaxation": {"space_group": "Pmn2_1", "cell": {"a": 7.661, "b": 6.495, "c": 6.284}, "sites": [["Cu", "4b", 0.2482, 0.1756, 0], ["Cd", "2a", 0, 0.349, 0.497], ["Si", "2a", 0, 0.6812, 0.993], ["S", "2a", 0, 0.3594, 0.9047], ["S", "2a", 0, 0.7099, 0.3356], ["S", "4b", 0.2239, 0.8411, 0.8655]]}}, "notes_on_the_results": {"notes": ["Relaxed Cu₂CdSiS₄: space group Pmn2_1, 16 atoms in the primitive cell, 18.84 Å³ per atom, 4.36 g/cm³", "Neighbours: Cu has 4 S (2 at 2.28, 1 at 2.29 and 1 at 2.31 Å) [CuS₄ tetrahedron, angles 102 to 114°]. Cd has 4 S (1 at 2.52, 1 at 2.53 and 2 at 2.55 Å) [CdS₄ tetrahedron]. Si has 4 S at 2.15 Å [SiS₄ tetrahedron, angles 105 to 112°]. S1 has 1 Si at 2.15 Å, 2 Cu at 2.29 Å and 1 Cd at 2.53 Å. S2 has 1 Si at 2.15 Å, 2 Cu at 2.28 Å and 1 Cd at 2.52 Å. S3 has 1 Si at 2.15 Å, 2 Cu at 2.28 and 2.31 Å and 1 Cd at 2.55 Å. The shortest Cu–Cd distance is 3.60 Å, Cu–Si 3.69 Å, Cd–Si 3.75 Å and Cu–Cu 3.76 Å.", "Formation energy: −0.563 eV per atom, from fcc Cu (space group Fm-3m), hcp Cd (space group P6_3/mmc), Si (space group Fd-3m) and orthorhombic S₈ (space group Fddd).", "Magnetism: no moments survive from a start with parallel spins.", "Band gap (OFR2): 1.18 eV, direct, at Γ."]}, "run_times": {"this_calculation": ["VASP, OFR2 single point (16 atoms, 3×3×3 k-mesh, spin-polarised, light settings): 3.6 min on 4 vCPUs (AMD EPYC).", "VASP, OFR2 single point (16 atoms, 72 k-points): 2.4 min on 16 vCPUs (AMD EPYC).", "The learned potential PET-OMat, finite-difference Hessian to precondition DFT's relaxation (16 atoms): 9 s on 4 vCPUs (Intel Xeon).", "VASP, OFR2 relaxation (16 atoms, 3×3×3 k-mesh, 3 steps): 2.8 min on 16 vCPUs (AMD EPYC).", "VASP, OFR2 single point with band energies (16 atoms, 36 k-points, bands at 76 k-points): 3.4 min on 16 vCPUs (AMD EPYC).", "Together these used 2.5 vCPU-hours."]}}